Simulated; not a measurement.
{"molecule": "AlMeCl", "what": "The cross section and rate for the ionisation of chloro(methyl)aluminium by electrons, with its polarisability, in the gas", "formula": "CH3AlCl", "ligands": {"Me": "methyl"}, "about": "Each species is calculated as one molecule in vacuum, in its lowest form found. Molecules are chosen to fill series, and some have never been made.", "series": ["The ions of MMeCl, in the gas", "The ions of AlClX, in the gas", "The ions of AlMeX, in the gas", "The ions of AlMeₙCl, in the gas", "The ions of AlMe₂₋ₙClₙ, in the gas", "The ions of AlMeClₙ, in the gas"], "method": {"structure": "The lowest form found of the neutral, a doublet, from starts that the learned potential OrbMol-v2 proposed. It was relaxed in ωB97X-D3(BJ), in PySCF.", "cross_section": "The binary-encounter-Bethe (BEB) model of Kim and Rudd (Phys. Rev. A 50, 3954), a formula with no fitted constant, on the binding and kinetic energies of Hartree–Fock orbitals from PySCF 2.15.1. Those are in def2-TZVP. The level with the largest share (96%) of the orbital that ωB97X-D3(BJ)'s ion lacks is moved to ωB97M-V's vertical ionisation energy, as is any that lies above that, and the others keep Hartree–Fock's energies, which are often too deep. The rates depend strongly on those levels, so they're rougher than the peak. It's the total over all the ions that a collision gives, but leaves out excitation followed by autoionisation. Orbitals of like energies are listed together. Atoms beyond Ne have that basis uncontracted, and SBKJC core potentials, after Huo and Kim (Chem. Phys. Lett. 319, 576). Ionisation from those cores is left out.", "on_G₀W₀'s_levels": "The same sum, on ωB97X-D3(BJ)'s orbitals in that basis, with their binding energies from PySCF's G₀W₀ (density-fitted, by analytic continuation), and with no level moved. Each estimates a band of the photoelectron spectrum, without spin–orbit coupling, though beyond about 20 eV a real band often breaks up into satellites. Levels that DFT puts deeper than 40 eV only keep DFT's energies, and are marked so. A level's make-up is Löwdin's, in the free atoms' orbitals. Each spin has levels of its own, which only roughly stand for the ion's multiplets.", "dipole_and_polarisability": "ωB97M-V without its VV10 term, in PySCF, with all electrons in x2c-TZVPPall and diffuse functions. The polarisability is the electronic part alone, from the dipole in small static fields."}, "checks_against_measurements": ["On 13 measured peak cross sections of main-group molecules (etchants, CO2 and halides of Si, Ga, Ge and Sn), BEB on Hartree–Fock's levels is off by a mean of 1.54 Å² (20.6%), and it misses the limits that were set beforehand (20% in values, 50% in their differences, and 85% of those with the right sign). Its mean signed error is -9.8%, and its largest is 3.71 Å². Its differences between related molecules are 38% off, and 10 of the 11 that are clearly not zero have the right sign. On those 13, BEB on G₀W₀'s levels is off by 22.7%, and misses the limits too. On 7 more (alcohols, oxides of nitrogen and C2H2), which are too few to judge, the two are off by 12.5% and 20.6%, or 16.1% and 19.5% with a rough value for SiMe4.", "The rates, and the cross sections away from the peak, aren't checked.", "On 240 measured photoelectron bands up to 20 eV, of 50 small closed-shell molecules with no metal (matched in order), G₀W₀ is off by a mean of 0.24 eV (1.6%) and at most 1.0 eV, which passes the limit of 3% that was set beforehand. On 58 measured first bands of closed shells, many with heavy atoms, G₀W₀ is off by a mean of 0.15 eV (1.3%) and at most 0.5 eV, which passes the limit of 3% that was set beforehand. Radicals' aren't checked.", "On 16 measured polarisabilities (of hydrides, halides, three metallocenes and OsO4), ωB97M-V is off by a mean of 0.31 Å³ (3.6%), which passes the limit of 6% that was set beforehand, as do its trends. It had no case like this one, so this counts as unchecked."], "vertical_ionisation_energy_eV": {"ωB97M-V": 7.71, "PBE0-D3(BJ)": 7.9, "r²SCAN-D4": 7.92, "B2GP-PLYP-D3(BJ)": 7.81, "CCSD(T)": 7.82}, "Hartree–Fock_orbitals_[binding_eV,kinetic_eV,electrons]": [[8.4, 14.8, 1, "moved to the ionisation energy"], [11.5, 23.5, 1], [12.4, 22.2, 4], [12.8, 22.8, 1], [14.5, 20.7, 1], [15.1, 24.0, 4], [15.4, 20.4, 1], [25.3, 32.1, 2], [29.0, 14.2, 2], [304.9, 435.9, 2]], "BEB_cross_section_Å²": {"8 eV": 0.0548, "10 eV": 0.439, "12 eV": 0.796, "15 eV": 1.93, "20 eV": 4.36, "30 eV": 7.28, "50 eV": 9.3, "70 eV": 9.46, "100 eV": 8.89, "200 eV": 6.69, "500 eV": 3.77, "1000 eV": 2.24}, "its_peak": {"eV": 63, "Å²": 9.5}, "BEB_rate_coefficient_for_Maxwellian_electrons_m³_per_s": {"kT = 2 eV": {"value": 5.2e-16, "with_the_methods'_highest_and_lowest_ionisation_energies": [4.6e-16, 5.2e-16]}, "kT = 3 eV": {"value": 3.1e-15, "with_the_methods'_highest_and_lowest_ionisation_energies": [2.9e-15, 3.1e-15]}, "kT = 5 eV": {"value": 1.7e-14, "with_the_methods'_highest_and_lowest_ionisation_energies": [1.6e-14, 1.7e-14]}, "kT = 10 eV": {"value": 7.6e-14, "with_the_methods'_highest_and_lowest_ionisation_energies": [7.5e-14, 7.6e-14]}}, "on_G₀W₀'s_levels": {"G₀W₀_levels_[binding_eV,kinetic_eV,electrons,make-up]": [[8.1, 15.8, 1, "35% Al 3p, 34% Al 3s"], [11.2, 24.0, 1, "45% C 2p, 37% Cl 3p"], [11.8, 22.5, 3, "79% Cl 3p"], [12.1, 22.5, 2, "75% Cl 3p"], [13.9, 21.3, 1, "43% Cl 3p, 27% C 2p"], [14.4, 24.3, 4, "52% C 2p, 32% H 1s"], [14.5, 19.5, 1, "44% Cl 3p, 24% C 2p"], [22.4, 32.9, 2, "52% C 2s, 38% H 1s"], [24.6, 14.3, 2, "85% Cl 3s"], [279.1, 435.5, 2, "99% C 1s", "DFT's"]], "BEB_cross_section_Å²": {"10 eV": 0.307, "12 eV": 0.682, "15 eV": 2.11, "20 eV": 4.73, "30 eV": 7.9, "50 eV": 10.0, "70 eV": 10.1, "100 eV": 9.49, "200 eV": 7.12, "500 eV": 3.99, "1000 eV": 2.37}, "its_peak": {"eV": 62, "Å²": 10.2}, "BEB_rate_coefficient_for_Maxwellian_electrons_m³_per_s": {"kT = 2 eV": 4.5e-16, "kT = 3 eV": 3e-15, "kT = 5 eV": 1.7e-14, "kT = 10 eV": 8.2e-14}, "agreement": "Its first level, at 8.12 eV, is 5% above ωB97M-V's vertical ionisation energy. Its peak is 7% above that on Hartree–Fock's levels, and its rate at kT = 3 eV is 2% below theirs."}, "in_ωB97M-V": {"dipole_moment_D": 2.06, "mean_polarisability_Å³": 9.68}, "atoms_in_ωB97X-D3(BJ)_Å": "Al 0.000 0.000 0.000; C -0.791 0.392 -1.752; H -1.879 0.288 -1.679; H -0.434 -0.349 -2.474; H -0.555 1.391 -2.124; Cl -0.428 -1.923 0.781", "run_times": ["ωB97X-D3(BJ) relaxations of a neutral species, with its vibrations, and its single points in four functionals and with spin–orbit coupling, and its ions at that structure, its Hartree–Fock orbitals and its dipole in small fields, in PySCF (6 atoms): 177 s on 4 vCPUs (AMD EPYC).", "ωB97X-D3(BJ) single points of a neutral and its cation, with the neutral's Hartree–Fock orbitals and G0W0 levels, in PySCF (6 atoms): 55 s on 4 vCPUs (Intel Xeon)."]}